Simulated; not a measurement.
{"step": "cyclo[CH2CH2CH2CH2CH2CH]* → cyclo[CH2CH2CH2CH2CHCH]* + H*", "face": "β-Mo₂N(001)", "about": "Part of a network of reactions for the thermal atomic layer deposition of Mo2N on itself. The slab was cut from the crystal at rev-vdW-DF2's lattice (a = 4.244, c = 7.987 Å), and is 10.3 Å thick, with its lowest 67% of atoms held and Mo and N outermost. In rev-vdW-DF2 it had the lowest surface energy of 12 endings with the film's own formula, of 8 low-index faces that aren't polar, each in its smallest cell. In rev-vdW-DF2's tests of this slab with Cl, CO and an adatom, a finer k-mesh than the energies' moved an energy of adsorption by up to 0.03 eV (1.3%), a wider cell (where the site was the same) by 0.01 eV (0.4%), and more held layers by 0.01 eV (0.6%), where the percentages are of those energies' mean size. In rev-vdW-DF2 3.5% of the bulk crystal's phonon modes are imaginary, down to 125i cm⁻¹, so it may distort, though this slab didn't. By that functional's static energies this ending would take up more N wherever the film is stable, so a lone fragment here binds to a face that would probably be partly covered. Vibrations are taken on a rigid slab, so by the reduced mass the stretch of a bond to one of its N, other than H's, can be a quarter or more too low. The film is taken to be this form of the crystal, though it may grow in another, or be amorphous.", "method": "Plane-wave PAW DFT in our DFT code. rev-vdW-DF2 made the structures and vibrations, from starts that learned potentials proposed, and r²SCAN+rVV10, optB88-vdW and RPBE are single points on those structures. optB88-vdW is close kin to rev-vdW-DF2, so their agreement shows little, and RPBE has no dispersion, so it binds large fragments too weakly. A star marks what is adsorbed. Each fragment is alone in its cell on a clean face, where a film that grows is crowded and rough. Energies are electronic, with no zero-point energy unless they say so. The slab is Mo72N36, with its lowest 72 atoms held, in a cell of 1.08 nm² by 30 Å, with a dipole correction. Its k-mesh is 2×2 shifted for structures and 3×3 shifted for energies, which are extrapolated from a Gaussian smearing of 0.2 eV. Each energy had a search for lower electronic states. rev-vdW-DF2's also tested for a magnet, and the other methods have spin only where it found one. Wavenumbers are with the slab held still, so by the reduced mass the stretch of a bond to one of its atoms is too low, by up to about half where that atom is much the lighter. Reactants and products are each at their lowest found, and apart, from runs that aren't among those timed here. Atoms count as bonded within 1.22 times the sum of their covalent radii plus 0.1 Å, and hollows of different stacking aren't told apart.", "search": "The learned potential PET-MAD began 18 scans and 40 guesses with the bonds half made, and refined the lowest, which it also tried at 24 other places. Another learned potential climbed from 32 copies of the lowest tops. DFT tried 4 of the lowest paths, and a lower one may exist. Moves between sites and conformers are taken to be faster than the step. One calculator jumped between all these structures, which is the likely cause of any warning on its trajectory's energy.", "known_errors": ["Against 15 barriers of small molecules on Ru, Rh, Ir and NiAl, derived from measurements (three are those of functionals that match molecular beams, one of them RPBE), the mean absolute error was 0.41 eV (46% of the mean size) in rev-vdW-DF2, 0.50 (55%) in r²SCAN+rVV10, 0.35 (39%) in optB88-vdW and 0.16 (18%) in RPBE. On average rev-vdW-DF2 put the 7 from the gas 0.56 eV (77%) too low, the 5 splittings on the surface 0.29 eV (31%) too low and the 3 recombinations 0.28 eV (22%) too high. In rev-vdW-DF2, 29 differences between them of over 0.2 eV (0.87 on average) were 58% off, and 86% had the right sign. So rev-vdW-DF2 missed our pass mark (0.2 eV and 25%, with differences under 50% off and 85% right in sign). RPBE met it. Trends between faces are barely tested. No measured case had a halogen, a precursor or a large ligand, or was on Mo or a silicide.", "A random 162 steps were searched again on PET-MAD alone, about three times as hard and from another seed. In rev-vdW-DF2 its top was over 0.1 eV lower (about 14% of a typical barrier) in 24, and that much higher in 11. Only 10 of the lower ones were converged saddles that lead to the products, and those were at most 0.5 eV lower.", "As a test of the program alone, VASP made r²SCAN+rVV10 single points on the same structures for 1099 steps of smaller fragments without spin. Its barriers differed from our DFT code's by a mean 0.004 eV (0.6% of their mean size), and by at most 0.03."], "outcome": "The top is a saddle that was converged on DFT's forces, with a negative curvature along its mode. DFT relaxations from its two sides gave the structures before and after it. Those could stop at 0.05 eV/Å, so either may be a shelf and no true minimum.", "top_above_the_reactants_eV": {"rev-vdW-DF2": 0.48, "r²SCAN+rVV10": 0.59, "optB88-vdW": 0.57, "RPBE": 0.53, "range": "0.11 eV, 20% of their mean size (0.11 eV without RPBE)"}, "reaction_energy_eV": {"rev-vdW-DF2": -0.26, "r²SCAN+rVV10": -0.15, "optB88-vdW": 0.0, "RPBE": 0.27, "range": "0.53 eV, 312% of their mean size (0.26 eV without RPBE)", "signs": "differ, but only by RPBE's"}, "rates": {"about": "By transition-state theory, at kT/h over the highest in free energy of the top and the two sides, with no tunnelling, diffusion or count of equivalent paths. Where two fragments meet, a constant is per site, and is to be multiplied by both coverages. The adsorbate's atoms vibrate harmonically on a rigid slab, with imaginary modes and those under 50 cm⁻¹ raised to that, which understates the entropy of what is loosely bound.", "°C": [200, 300, 400], "forward": {"rev-vdW-DF2_zero_point_change_to_the_top_eV": -0.11, "rev-vdW-DF2_prefactor_over_the_top_at_300_°C_per_s": "2.5e+13", "log10_rate_constant_per_s": {"rev-vdW-DF2": [9.4, 10.2, 10.7], "r²SCAN+rVV10": [8.2, 9.2, 9.9], "optB88-vdW": [8.5, 9.4, 10.0], "RPBE": [8.8, 9.7, 10.3], "range": [1.2, 1.0, 0.8], "range_without_RPBE": [1.2, 1.0, 0.8]}}, "backward": {"rev-vdW-DF2_zero_point_change_to_the_top_eV": 0.09, "rev-vdW-DF2_prefactor_over_the_top_at_300_°C_per_s": "1.2e+14", "log10_rate_constant_per_s": {"rev-vdW-DF2": [5.2, 6.8, 7.9], "r²SCAN+rVV10": [5.2, 6.8, 8.0], "optB88-vdW": [7.0, 8.3, 9.2], "RPBE": [10.2, 11.0, 11.5], "range": [5.0, 4.2, 3.6], "range_without_RPBE": [1.8, 1.5, 1.3]}}}, "in_rev-vdW-DF2": {"apart": {"cyclo[CH2CH2CH2CH2CH2CH]*": "C to 1 Mo; H to 1 Mo", "cyclo[CH2CH2CH2CH2CHCH]*": "C to 2 Mo (×2); H to 1 Mo (×4); C to 1 Mo (×2)", "H*": "H to 4 Mo"}, "along_the_path": {"before": {"eV_against_the_top_on_the_structures_mesh": -0.19, "parting_C3–H4_Å": 1.19, "bonded": "C to 1 Mo (×2); H to 1 Mo (×2)"}, "top": {"eV_against_the_top_on_the_structures_mesh": 0.0, "parting_C3–H4_Å": 1.6, "bonded": "C to 1 Mo (×2); H to 1 Mo (×2)"}, "after": {"eV_against_the_top_on_the_structures_mesh": -0.57, "parting_C3–H4_Å": 2.79, "bonded": "C to 1 Mo (×2); H to 5 Mo; H to 1 Mo"}}, "at_the_top": {"bonds_to_the_slab_Å": {"C1–Mo(s)": [2.28], "C3–Mo(s)": [2.4], "H4–Mo(s)": [1.8], "H17–Mo(s)": [2.07]}, "own_bonds_Å": {"C1–C3": 1.44, "C3–C6": 1.53, "C6–C9": 1.53, "C9–C12": 1.53, "C1–C15": 1.52, "C12–C15": 1.53}, "bader_charge_e": -0.44, "bader_charges_e": {"C1": -0.2, "C3": -0.11, "C6": 0.05, "C9": 0.04, "C12": 0.05, "C15": 0.05}, "work_function_eV": {"clean": 4.15, "with_it": 3.48}, "d_band_centre_of_the_bonded_atoms_when_clean_eV": -0.3, "largest_move_of_a_slab_atom_Å": 0.12, "wavenumbers_cm-1": "805i 52 61 81 138 181 215 306 328 419 444 474 586 656 775 795 823 865 878 890 970 1014 1041 1050 1105 1114 1137 1178 1240 1258 1294 1308 1321 1330 1333 1345 1369 1421 1428 1434 1607 2537 2894 2897 2914 2917 2926 2967 2969 2971 2982", "structure_Å": "C1 0.00 0.00 1.93; H2 -1.07 -0.26 2.01; C3 0.90 -1.10 2.19; H4 1.64 -1.72 0.92; H5 0.39 -2.06 2.37; C6 2.13 -0.91 3.07; H7 2.99 -1.48 2.69; H8 1.87 -1.36 4.05; C9 2.50 0.56 3.31; H10 3.01 0.97 2.42; H11 3.24 0.61 4.13; C12 1.27 1.40 3.63; H13 0.74 0.97 4.51; H14 1.55 2.43 3.89; C15 0.31 1.40 2.43; H16 -0.63 1.93 2.67; H17 0.85 2.08 1.70; Mo(s) 0.67 -0.64 -0.15; Mo(s) 0.64 2.35 -0.34"}}, "run_times": ["a search for a fragment's poses with the learned potential PET-MAD (125 atoms): 707 s on 16 vCPUs (Intel Xeon).", "a search for a step's saddles with the learned potential PET-MAD (125 atoms): 1,391 s on 16 vCPUs (AMD EPYC).", "rev-vdW-DF2 search for a saddle and its ends in our DFT code, with the learned potential PET-MAD choosing the steps, 2 runs (125 atoms): 559 to 1,617 s each on 16 vCPUs (AMD EPYC).", "rev-vdW-DF2 relaxation of a slab in our DFT code (108 atoms): 56 s on 16 vCPUs (AMD EPYC).", "rev-vdW-DF2 single point on a slab in our DFT code, with a search for lower electronic states, 3 runs (108 to 125 atoms): 44 to 1,059 s each on 16 vCPUs (AMD EPYC, Intel Xeon).", "r²SCAN+rVV10 single point on a slab in our DFT code, with a search for lower electronic states, 2 runs (108 to 125 atoms): 206 to 391 s each on 16 vCPUs (AMD EPYC, Intel Xeon).", "optB88-vdW single point on a slab in our DFT code, with a search for lower electronic states, 2 runs (108 to 125 atoms): 107 to 425 s each on 16 vCPUs (Intel Xeon).", "RPBE single point on a slab in our DFT code, with a search for lower electronic states, 2 runs (108 to 125 atoms): 59 to 61 s each on 16 vCPUs (AMD EPYC).", "searches for saddles and their ends with a learned potential, and not DFT (125 atoms): 17 s on one shared H100.", "rev-vdW-DF2 force constants of an adsorbate by finite differences in our DFT code, 3 runs (125 atoms): 908 to 1,188 s each on 16 vCPUs (AMD EPYC)."]}